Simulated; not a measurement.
{"formula": "Na4Ce3ThS8", "space_group": "R-3m", "property": "band gap", "method": {"name": "HSE06, without phonons or spin–orbit coupling", "program": "dft", "known_error": "In our tests HSE06 left no gap in two magnets that are measured to have one of about 1 eV or more."}, "notes": ["The calculation keeps the crystal's symmetry, so it could miss a gap that needs orbitals or charges to order, or atoms to pair.", "The remaining notes are on the crystal's structure and ground state.", "r²SCAN leaves the 4f electron of trivalent Ce at the Fermi level, which can make an insulator a metal. A partly filled 4f shell has several states in r²SCAN, and a calculation can end in one that is up to 0.1 eV per atom above the lowest.", "r²SCAN can give a metal moments that are too large, or that the real one lacks, and can choose the wrong order."], "caution": "The crystal's structure or ground state is in some doubt; see the notes after the results.", "values": {"band_gap_eV": 0.0}, "structure": {"cell": {"a": 8.288, "c": 19.919}, "sites": [["Na", "3a", 0, 0, 0], ["Na", "9e", 0.5, 0, 0], ["Ce", "9d", 0.5, 0, 0.5], ["Th", "3b", 0, 0, 0.5], ["S", "6c", 0, 0, 0.246], ["S", "18h", 0.1628, 0.8372, 0.5792]], "relaxed_in": "r²SCAN", "starting_structure": "a calculated one from the Alexandria database"}, "ground_state": {"method": "r²SCAN", "program": "dft", "energy_above_hull_meV_per_atom": 24, "band_gap_eV": 0.0, "band_gap_with_spin_orbit_eV": 0.0, "magnetic_order": "ferromagnetic", "kind_of_order_is_decided_in_this_method": false}, "notes_on_the_results": {"notes": ["It isn't counted as a half-metal in HSE06: the minority spin has a gap of 3.41 eV, but the Fermi level lies at or beyond its upper edge.", "The remaining notes are on the crystal's structure and ground state.", "The magnetic order is undecided, since the lowest states are too close to rank with confidence.", "The ground state's Fermi level lies about 0.4 eV above a gap of about 0.3 eV, with 1 electron between them for every 16 atoms."]}, "run_times": {"this_property": ["HSE06 single point with band energies (16 atoms, 50 k-points, bands at 7 k-points, spin-polarised): 22 min on 16 vCPUs (Intel Xeon).", "HSE06 single point with band energies (16 atoms, 50 k-points, bands at 7 k-points, spin-polarised): 6.1 min on 32 vCPUs (Intel Xeon).", "PBEsol+U single point, 2 runs (16 atoms, 9 k-points, spin-polarised): 31 s to 2.3 min each on 4 vCPUs (Intel Xeon).", "PBEsol+U search for the lowest filling of the orbitals (16 atoms, 9 k-points, spin-polarised, light settings): 63 s on 4 vCPUs (Intel Xeon).", "Together these used 9.3 vCPU-hours."]}}